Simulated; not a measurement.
{"formula": "C8H6N2S6", "space_group": "P2_1/c", "property": "refractive index and optical absorption", "method": {"name": "r²SCAN+rVV10 by independent particles, moved to HSE06's gap, without excitons, local fields, phonons or spin–orbit coupling", "program": "dft", "known_error": "In our tests on three crystals of molecules or rare-gas atoms the refractive index was 6 to 9% too high, partly because their relaxed cells are denser than the measured ones."}, "notes": ["Local fields, which are strong in a molecule or a molecular ion, would lower the index most along its bonds, and can halve the birefringence.", "The onsets rest on HSE06's gap, which is too narrow in such crystals, and leave out excitons, which lower a real edge and so take back much of that error, or reverse it. In our two tests, that gap lay 0.3 and 0.4 eV above the measured edge of absorption.", "Coordinates of k are in the reciprocal axes of the conventional cell."], "caution": "The crystal's structure or ground state is in some doubt; see the notes after the results.", "structure": {"cell": {"a": 3.989, "b": 9.927, "c": 14.789, "beta": 95.4}, "sites": [["C", "4e", 0.0181, 0.1851, 0.4629], ["C", "4e", 0.0478, 0.0398, 0.4653], ["C", "4e", 0.1404, 0.1183, 0.8698], ["C", "4e", 0.2609, 0.1455, 0.3285], ["H", "4e", 0.1175, 0.5804, 0.6367], ["H", "4e", 0.2571, 0.1002, 0.8075], ["H", "4e", 0.2801, 0.0682, 0.9272], ["N", "4e", 0.1402, 0.2375, 0.3864], ["S", "4e", 0.1388, 0.7218, 0.4587], ["S", "4e", 0.2195, 0.5194, 0.8691], ["S", "4e", 0.4268, 0.1767, 0.2332]], "relaxed_in": "r²SCAN+rVV10", "starting_structure": "a measured one from the Crystallography Open Database"}, "values": {"refractive_index_at_long_wavelengths": 2.51, "electronic_permittivity": 6.62, "refractive_index_at_589_nm": 1.77, "refractive_index_at_589_nm_by_polarisation": {"at 14° from c": 2.03, "along b": 1.46, "at 20° from a": 1.83}, "birefringence_at_long_wavelengths": 1.422, "birefringence_at_589_nm": 0.564, "abbe_number": null, "onset_of_direct_absorption_at_1_per_μm_eV": 1.31, "onset_above_band_gap_eV": 0.27, "onset_of_direct_absorption_at_10_per_μm_eV": 1.69, "direct_absorption_at_589_nm_per_μm": 36, "efficiency_of_an_ideal_solar_cell_0.5_μm_thick_by_direct_absorption_percent": 24.4}, "ground_state": {"method": "r²SCAN+rVV10", "program": "dft", "energy_above_hull_meV_per_atom": 220, "magnetic_order": "none"}, "notes_on_the_results": {"notes": ["Every transition is moved up by 0.48 eV, which makes the least direct gap 1.31 eV, as in HSE06. The band gap in HSE06 is 1.05 eV, and without phonons nothing is absorbed between the two.", "The transition across r²SCAN+rVV10's least direct gap, at a point near k = (0.32, 0, 0), is weak: its Kane energy 2|p|²/m is 0.38 eV, as a mean over polarisations. The first transition at that point whose mean Kane energy is 1 eV or more lies 0.54 eV higher.", "Some polarisation reaches 1 per μm at 1.31 eV, and at 1.70 eV all of them do, a spread of 0.39 eV. The first polarisation lies along b and the last at 16° from a, 90° apart.", "Up to 8 eV, the mean ε₂, smoothed by 0.1 eV, has peaks of 14 at 1.9 eV, 2.4 at 4.5 eV, 6.6 at 6.0 eV and 4.4 at 6.5 eV.", "Light of 589 nm lies above the direct gap, so the index there is the real part of a complex one, which we haven't tested and which can change fast with the wavelength. The mean index doesn't rise from 656 nm to 486, where it is 3.30 and 1.64, so it has no Abbe number.", "The mean indices, the absorption, its onsets and the efficiency are from n and k averaged over the three principal polarisations, whose permittivities are the eigenvalues of the complex tensor. The electronic permittivity is the mean of those eigenvalues in the static limit, and so needn't be the mean index squared. At 589 nm the three polarisations have indices of 1.46, 1.82 and 2.03, and coefficients 4πk/λ of 25, 2.3 and 80 per μm. The onsets that are given for single polarisations are for linear ones, which needn't be these. Where the polarisations differ much, a real film or powder can be far from their mean, depending on its grains' size and orientation. Strong transitions at lower photon energies push at least one polarisation's ε₁ near or below zero there. Local fields and those transitions' lifetimes would move and weaken that resonance, so the values at this wavelength are only rough.", "Sunlight (AM1.5G) offers 45.8 mA/cm² above the band gap of 1.05 eV, of which a film 500 nm thick on a mirror, with no reflection at its front, absorbs 35.4 by direct transitions. With only the radiative loss of a perfect absorber with that gap, a film's efficiency would be 24.4%.", "The remaining notes are on the crystal's structure and ground state.", "In our tests on crystals of molecules, so narrow a gap in r²SCAN+rVV10 was typically 25 to 40% narrower than HSE06's, which may itself be too narrow."]}, "run_times": {"this_property": ["HSE06 single point with band energies (44 atoms, 28 k-points, bands at 7 k-points): 25 s on 32 vCPUs (AMD EPYC).", "r²SCAN+rVV10 single point with independent-particle optics (44 atoms, 60 k-points, 30-point k-mesh for the optics, 211 bands, k·p interpolation between the k-points): 47 s on 16 vCPUs (AMD EPYC).", "r²SCAN+rVV10 single point with independent-particle optics (44 atoms, 60 k-points, 1 k-point for the optics, 56 empty bands): 33 s on 16 vCPUs (AMD EPYC).", "Together these used 35 vCPU-minutes."]}}